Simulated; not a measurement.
{"formula": "CoZnIn", "space_group": "Pmmm", "property": "magnetic moments under pressure", "method": {"name": "r²SCAN, from cells of slightly less and more volume with the shape and atoms relaxed, at 0 K", "program": "dft", "known_error": "In our tests of r²SCAN on three strongly magnetic metals, the net moment's fall with pressure was within 12% of the measured one in two of them, but three times too small in YFe₂, and in 29 crystals whose d ln m/d ln V was 1 or more, another meta-GGA found no magnetic order in half, and typically differed by a factor of two in the rest."}, "notes": ["The remaining notes are on the crystal's structure and ground state.", "r²SCAN puts the magnetic metals Cr, Fe and Co too low in energy beside many of their compounds, so one that has been made can seem unstable, most of all where that element is among its competing phases.", "r²SCAN can give a metal moments that are too large, or that the real one lacks, and can choose the wrong order."], "structure": {"cell": {"a": 2.822, "b": 4.129, "c": 4.383}, "sites": [["Co", "1a", 0, 0, 0], ["Zn", "1f", 0.5, 0.5, 0], ["In", "1d", 0.5, 0, 0.5]], "relaxed_in": "r²SCAN", "starting_structure": "a calculated one from the Alexandria database"}, "values": {"log_moment_slope_with_log_volume": 2.47, "hydrostatic_bulk_modulus_GPa": 91.2}, "ground_state": {"method": "r²SCAN", "program": "dft", "energy_above_hull_meV_per_atom": 90, "magnetic_order": "antiferromagnetic"}, "notes_on_the_results": {"notes": ["With 2% less and more volume (steps of 0.02 in ln V), and the shape and atoms relaxed, in the same magnetic order, the pressure changes by +1.91 and −1.74 GPa, which is a bulk modulus of 91.2 GPa. Each 1% of volume changes a by 0.25%, b by 0.45% and c by 0.29%.", "The integral of the spin density's size, which is 0.57 μB per atom, changes by −5.19% when squeezed and by +4.67% when stretched, so d ln m/d ln V is 2.47."]}, "run_times": {"this_property": ["r²SCAN relaxation in a fixed cell, 6 runs (6 atoms, 864 k-points, spin-polarised, 1 step): 9 to 13 s each on 16 vCPUs (AMD EPYC), summing to 67 s."]}}